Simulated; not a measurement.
{"formula": "Ba8Bi4O17", "space_group": "P1", "property": "Bader charges", "method": {"name": "r²SCAN, with Bader's analysis of the density", "program": "our DFT code", "known_error": "In our tests on over 100 crystals, our DFT code's and VASP's mean charges of an element differed by 0.01 e in the median, and by about 0.3 e at most, in perchlorates, where our DFT code's match a calculation with all the electrons."}, "notes": ["Sites are numbered by element in the order of the structure's list, and are given only where an element's atoms differ by 0.05 e or more.", "A Bader charge is not an oxidation state: in a salt it's usually smaller, and in an alloy it also counts how the atoms share the space.", "Our own script averages the atoms' charges, and gives any maximum of the density on a bond between two like atoms of a non-metal or metalloid to those atoms.", "The values leave out spin–orbit coupling.", "The remaining notes are on the crystal's structure and ground state.", "The gap in r²SCAN is typically 20 to 30% too narrow, by our tests."], "structure": {"cell": {"a": 6.281, "b": 6.312, "c": 14.055, "alpha": 102.6, "beta": 102.38, "gamma": 90.25}, "sites": [["Ba", "1a", 0, 0, 0], ["Ba", "1a", 0.0845, 0.6147, 0.1698], ["Ba", "1a", 0.1819, 0.2287, 0.321], ["Ba", "1a", 0.3598, 0.3812, 0.6905], ["Ba", "1a", 0.5073, 0.495, 0.0008], ["Ba", "1a", 0.6472, 0.7251, 0.3207], ["Ba", "1a", 0.7621, 0.3086, 0.4933], ["Ba", "1a", 0.8612, 0.9127, 0.6879], ["Bi", "1a", 0.2684, 0.805, 0.5044], ["Bi", "1a", 0.428, 0.9435, 0.8431], ["Bi", "1a", 0.5946, 0.1034, 0.1624], ["Bi", "1a", 0.9259, 0.4489, 0.8368], ["O", "1a", -0.0025, 0.5995, 0.4333], ["O", "1a", 0.0754, 0.0514, 0.5573], ["O", "1a", 0.0698, 0.5409, 0.987], ["O", "1a", 0.13, 0.6917, 0.8062], ["O", "1a", 0.1727, 0.2149, 0.8156], ["O", "1a", 0.3296, 0.9337, 0.1832], ["O", "1a", 0.4195, 0.3858, 0.1864], ["O", "1a", 0.4231, 0.7881, 0.6467], ["O", "1a", 0.4311, 0.0451, -0.0017], ["O", "1a", 0.4246, 0.0112, 0.4426], ["O", "1a", 0.4478, 0.5578, 0.4385], ["O", "1a", 0.6736, 0.6756, 0.8588], ["O", "1a", 0.7157, 0.1924, 0.8548], ["O", "1a", 0.7522, 0.8179, 0.1253], ["O", "1a", 0.7617, 0.1308, 0.3125], ["O", "1a", 0.783, 0.3551, 0.6841], ["O", "1a", 0.8417, 0.2823, 0.1337]], "relaxed_in": "r²SCAN", "starting_structure": "a calculated one from the Alexandria database"}, "values": {"mean_charges_e": {"Ba": 1.58, "Bi": 2.34, "O": -1.29}, "charges_of_unlike_sites_e": {"Ba1": 1.6, "Ba2": 1.52, "Ba3": 1.57, "Ba4": 1.59, "Ba5": 1.6, "Ba6": 1.56, "Ba7": 1.57, "Ba8": 1.59, "Bi1": 2.4, "Bi2": 1.92, "Bi3": 2.55, "Bi4": 2.48, "O1": -1.28, "O2": -1.27, "O3": -1.26, "O4": -1.3, "O5": -1.3, "O6": -1.3, "O7": -1.3, "O8": -1.26, "O9": -1.29, "O10": -1.28, "O11": -1.29, "O12": -1.3, "O13": -1.3, "O14": -1.3, "O15": -1.33, "O16": -1.28, "O17": -1.3}, "mean_basin_volumes_Å3": {"Ba": 24.9, "Bi": 14.7, "O": 16.0}}, "ground_state": {"method": "r²SCAN", "program": "our DFT code", "energy_above_hull_meV_per_atom": 12, "magnetic_order": "none"}, "run_times": {"this_property": ["Our DFT code, r²SCAN single point with Bader charges (29 atoms, 90 k-points): 25 s on 16 vCPUs (AMD EPYC)."]}}